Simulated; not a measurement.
{"formula": "MgNiRh2", "space_group": "P4/mmm", "property": "magnetic ground state among collinear orders", "method": {"name": "r²SCAN", "program": "dft", "known_error": "On metals of V to Ni other than oxides and halides in our tests, it told rightly whether a magnet has a net moment or is an antiferromagnet in 82 of 96, made strong magnets' net moments 14% too large on average, and gave moments to 13 of 22 that have no magnetic order. Its competing phases and elements may have used any of our builds. Put on one zero, their energies agreed within 0.13 meV per atom in nine of ten, but about one magnetic run in fifty ended in another state."}, "notes": ["The moments are spins alone, and a site's is that within a sphere whose radius is about 0.4 of its atom's shortest bond.", "Plain r²SCAN's moments in the antiferromagnetic metals that we tested were about right where the measured ones are large, but 1 to 2 μB too high where those are about 2 μB or less. Plain r²SCAN also gives moments, small or large, to many metals that have no magnetic order."], "caution": "Some of these results are doubtful; see the notes after them.", "structure": {"cell": {"a": 4.177, "c": 3.055}, "sites": [["Mg", "1a", 0, 0, 0], ["Ni", "1c", 0.5, 0.5, 0], ["Rh", "2e", 0, 0.5, 0.5]], "relaxed_in": "r²SCAN", "starting_structure": "a calculated one from the Alexandria database"}, "values": {"magnetic_order": "antiferromagnetic", "kind_of_order_is_decided_in_this_method": true, "net_moment_μB_per_formula_unit": 0.0, "site_moments_μB": {"Ni": [0.99, -0.99]}, "list_of_orders": [{"order": "spins opposed in none of the Ni–Ni pairs at 3.06 Å and all at 4.18 Å", "energy_meV_per_magnetic_atom": -79}, {"order": "the ground state's order (spins opposed in all of the Ni–Ni pairs at 3.06 Å and none at 4.18 Å)", "energy_meV_per_magnetic_atom": -74}, {"order": "parallel spins (0.4 μB on Rh)", "energy_meV_per_magnetic_atom": 0}]}, "ground_state": {"method": "r²SCAN", "program": "dft", "energy_above_hull_meV_per_atom": 70}, "notes_on_the_results": {"notes": ["By their coarse meshes of k-points, the list's energies can be several meV off.", "Spins are opposed in all of the Ni–Ni pairs at 3.06 Å and in none at 4.18 Å. The spins form alternating (001) layers, 3.1 Å apart.", "This is the lowest state found from 17 collinear starts. The list's distances and energies, per Ni, are from rougher runs with fewer k-points, on one structure close to the final one. With the two compared states relaxed and with the full k-points, this state lies 66 meV per Ni below the state without moments. The order that is lowest in the list ends 1.3 meV per Ni above this one."]}}